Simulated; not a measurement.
{"formula": "CdZnSe2", "space_group": "Pnma", "property": "surface energy and band edges", "of": {"face": "(0 1 5)", "termination": "Zn, with Se at 0.08 Å beneath it as cut"}, "method": {"name": "r²SCAN+rVV10 on a slab, with HSE06 for the band edges that are marked so", "program": "dft", "known_error": "In our tests on ten faces, ionisation energies were on average 0.4 eV off in HSE06 and 0.8 in r²SCAN, and up to 1.1 and 1.7 too low (MgO), and seven faces' affinities 0.3 and 0.4 eV off on average, and up to 0.9 and 1.2; the surface energy is untested."}, "notes": ["The cut breaks 9.7 Cd–Se (2.64 to 3.07 Å) and 2.4 Zn–Se (2.47 Å) bonds per nm², for the two new faces together.", "The slab is bare and stoichiometric. A learned potential (PET-OMat) chose its cut and starting positions, from which r²SCAN+rVV10 relaxed it, with its middle held. A reconstruction may have been missed.", "The remaining notes are on the crystal's structure and ground state.", "The gap in r²SCAN+rVV10 is typically 20 to 30% too narrow, by our tests."], "caution": "Some of these results are doubtful; see the notes after them.", "structure": {"cell": {"a": 6.739, "b": 3.949, "c": 14.593}, "sites": [["Cd", "4c", 0.1737, 0.25, 0.0909], ["Zn", "4c", 0.3036, 0.25, 0.8374], ["Se", "4c", 0.163, 0.25, 0.6846], ["Se", "4c", 0.2877, 0.25, 0.4305]], "relaxed_in": "r²SCAN+rVV10", "starting_structure": "a calculated one from the Alexandria database", "slab": {"atoms": 128, "thickness_A": 18.8, "surface_cell": {"a": 6.74, "b": 24.55, "gamma": 90.0}}}, "values": {"surface_energy_J_per_m2": null, "ionisation_energy_eV": 5.43, "electron_affinity_eV": 4.32, "ionisation_energy_hse06_eV": 5.69, "electron_affinity_hse06_eV": 4.12, "gap_at_face_eV": 1.11, "tensile_surface_stress_averaged_over_directions_N_per_m": 0.6, "outer_atoms_move_out_from_slab_middle_A": {"Zn": -0.52}}, "ground_state": {"method": "r²SCAN+rVV10", "program": "dft", "energy_above_hull_meV_per_atom": 85, "magnetic_order": "none"}, "notes_on_the_results": {"notes": ["Relaxed in a learned potential, the crystal would itself distort in this face's cell. That may have lowered the surface energy by up to 0.22 J/m², so it isn't given as a value. The slab's free planes may have distorted too, so its other values are less sure.", "Another cut of this face, which the learned potential puts about as low or lower, wasn't calculated to the end or failed a check.", "The remaining notes are on the crystal's structure and ground state.", "Another structure of this formula, one built by analogy in space group I-42d, lies 81 meV per atom below the crystal."]}, "run_times": {"this_property": ["The learned potential PET-OMat, first guess at the structure, which DFT may not use (16 atoms): 10 s on 4 vCPUs (AMD EPYC).", "The learned potential PET-OMat, screening and relaxations of candidate slabs, 3 runs (at most 128 atoms): from 1.7 min (1 face) to 6.8 min (15 faces) on 16 vCPUs, summing to 11 min.", "r²SCAN+rVV10 relaxation in a fixed cell, 8 runs (cell with vacuum): from 8 s (16 atoms, 15 k-points, 5 steps) to 2.2 min (80 atoms, 3 k-points, 7 steps) on 16 vCPUs, summing to 8.7 min.", "r²SCAN+rVV10 single point, 6 runs (16 atoms): from 21 s (8 k-points, cell with vacuum) to 46 s (33 k-points) on 4 vCPUs (Intel Xeon), summing to 3.4 min.", "r²SCAN+rVV10 single point, 10 runs (cell with vacuum): from 10 s (32 atoms, 10 k-points) to 67 s (80 atoms, 3 k-points) on 16 vCPUs, summing to 5.8 min.", "r²SCAN+rVV10 single point with band energies, 4 runs (cell with vacuum): from 24 s (32 atoms, 18 k-points, bands at 26 k-points) to 8.2 min (128 atoms, 3 k-points, bands at 10 k-points) on 16 vCPUs, summing to 16 min.", "r²SCAN+rVV10 single point with band energies, 2 runs (16 atoms, bands at 1 k-point): 20 s (30 k-points) and 26 s (40 k-points) on 4 vCPUs (Intel Xeon).", "HSE06 single point (16 atoms, 40 k-points): 28 s on 32 vCPUs (Intel Xeon).", "HSE06 single point, 4 runs (cell with vacuum): from 38 s (16 atoms, 8 k-points) to 3.9 min (80 atoms, 2 k-points) on 16 vCPUs, summing to 11 min.", "Together these used 14 vCPU-hours.", "These runs were for 4 cuts of its faces together."]}}